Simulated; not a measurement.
{"formula": "CuTaO3", "space_group": "Pnma", "property": "large polarons", "method": {"name": "r²SCAN, by Fröhlich's model and Feynman's solution of it, from the band masses, the Born charges and the vibrations at Γ", "program": "dft", "known_error": "In our tests on six simple semiconductors and halides, the electrons' coupling lay within 20% of the value that follows from measurements in five (listed by Devreese, arXiv:cond-mat/0004497) and was half of it in CuCl (whose measured phonon we took from memory), and holes, edges of d or f bands and compounds of Pb, Bi or Po weren't tested."}, "notes": ["Spin–orbit coupling is left out. Where an edge is made of the levels of Ta, other than s levels, it can change that carrier's mass severalfold, and the other values change with the mass.", "Masses are in electron masses, at the polar phonons' energy from each band edge, and α is the Fröhlich coupling. The model leaves out short-range forces, which can trap a carrier whatever its α.", "Here k is in the reciprocal vectors of the cell that is given.", "The remaining notes are on the crystal's structure and ground state.", "r²SCAN binds monovalent Cu in oxides too weakly against divalent Cu and the metal, by about 0.1 eV for each Cu atom in our test against measurement. So it makes Cu₂O unstable against CuO and Cu, though the real one is stable.", "r²SCAN puts Cu's and Ag's filled d levels too high, so such a compound's gap is typically 0.8 to 1.5 eV too narrow, and can close.", "With spin–orbit coupling a gap in r²SCAN is usually too narrow, so it needn't be nearer the real one than the gap without."], "caution": "Some of these results are doubtful; see the notes after them.", "values": {"electron_frohlich_coupling": null, "electron_polaron_binding_meV": null, "electron_polaron_mass_m_e": null, "hole_frohlich_coupling": null, "hole_polaron_binding_meV": null, "hole_polaron_mass_m_e": null, "mean_longitudinal_polar_phonon_meV": null}, "structure": {"cell": {"a": 5.602, "b": 7.701, "c": 5.2}, "sites": [["Cu", "4c", 0.07, 0.25, 0.4795], ["Ta", "4a", 0, 0, 0], ["O", "4c", 0.0209, 0.25, 0.1073], ["O", "8d", 0.2028, 0.0545, 0.6965]], "relaxed_in": "r²SCAN", "starting_structure": "a calculated one from the Open Quantum Materials Database"}, "ground_state": {"method": "r²SCAN", "program": "dft", "energy_above_hull_meV_per_atom": 102, "magnetic_order": "none"}, "notes_on_the_results": {"notes": ["A vibration at Γ is imaginary, at 30i cm⁻¹, so the crystal would distort. That vibration's kinetic energy is 88% Ta.", "ε∞ is 8.09. What follows is for the undistorted crystal, and leaves out any vibration that stays imaginary with the long wave's own field. By the others, 1/ε∞ − 1/ε₀, as a mean over directions, is 0.118. The longitudinal polar modes that screen most lie between 30 and 87 meV. Of all this, only ε∞ counts as a value.", "Electrons, at the zone-boundary point k = (0.5, 0, 0.5): the conductivity mass is 0.63, and α uses ⟨√m⟩² = 0.77, over 2 bands. Summed over the polar modes, α is 1.63, and with a mean phonon of 60 meV the length √(ħ/2mω) is 9.1 Å. The polaron is bound by 99.3 meV, and its mass is 0.89. With the band's anisotropy, the coupling is taken to add to the polaron's mass as α = 1.85 would in a round band. The bands' mixing, which is left out, would make the polaron heavier. By direction and band, the masses run from about 0.37 to 4.7 or more, so one mass stands for them only roughly. None of these numbers for the electrons counts as a value, since the crystal would distort, and since in r²SCAN another valley at Γ, or a flat stretch of the band, lies within 0.05 eV of their edge, and the model leaves that out.", "Holes, at the zone-boundary point k = (0.5, 0, 0): the conductivity mass is 6.0, and α uses ⟨√m⟩² = 6.3, over 2 bands. Summed over the polar modes, α is 4.69, and with a mean phonon of 60 meV the length √(ħ/2mω) is 3.2 Å. The polaron is bound by 301 meV, and its mass is 23. The bands' mixing, which is left out, would make the polaron heavier. So heavy a carrier, with so short a length, may really be a small polaron, which this model doesn't describe. Another valley at the zone-boundary point k = (0.5, 0, 0.5), 0.06 eV further from the gap, is left out. None of these numbers for the holes counts as a value, since the crystal would distort.", "With so narrow a calculated gap, ε∞ and a light band's mass can be far off, and the polarons' values with them.", "The remaining notes are on the crystal's structure and ground state.", "Another structure of this formula, one from the Materials Project in space group C2/m, lies 60 meV per atom below the crystal."]}, "run_times": {"this_property": ["r²SCAN DFPT Γ-point phonons, permittivity and Born charges with their ground state (20 atoms, 96 k-points, further k-points of its own for the field's response): 66 s on 16 vCPUs (AMD EPYC).", "r²SCAN DFPT Γ-point phonons with their ground state (20 atoms, 420 k-points): 4.7 min on 16 vCPUs (Intel Xeon).", "r²SCAN single point with band energies, 2 runs (20 atoms, 96 k-points, bands at 56 k-points): 7 to 9 s each on 16 vCPUs (AMD EPYC).", "r²SCAN single point with band energies, 6 runs (20 atoms, 96 k-points): from 20 s (bands at 7 k-points) to 45 s (bands at 24 k-points) on 4 vCPUs (Intel Xeon), summing to 2.9 min.", "Together these used 1.8 vCPU-hours."]}}